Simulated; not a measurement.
{"film": "amorphous In–Ga–Zn oxide (In:Ga:Zn = 2:3:1)", "defect": "an oxygen vacancy", "method": "Plane-wave PAW DFT in VASP 6.6.1, with the potentials In_d, Ga_d_GW, Zn, O and H, at 450 eV, in a periodic amorphous cell of about 72 metal atoms, made self-consistent at the one k-point (¼, ¼, ¼). Each run begins with a rough one in PBEsol, which in a charged cell gives a BRMIX warning, as it starts from neutral atoms. Every run is a single point at a structure that r²SCAN relaxed in our DFT code, in a cell that a learned potential had quenched. A defect's structure is a minimum from a search about one site. It needn't be the lowest there, nor its charge the stable one. The cell has one defect for about 100 O, and a uniform background cancels any charge. Its O are matched to the perfect film's by the least movement, which also names any vacant site, and a distance from the defect is from the nearest of that site and its H. r²SCAN and LAK are meta-GGAs, and HSE06 is a screened hybrid. A hyperfine coupling, as ESR or ENDOR sees it, is between the cell's one unpaired electron and a nucleus, with the atoms at rest, scalar relativity and no spin–orbit coupling. It has an isotropic (Fermi contact) part and a dipolar one, and its principal values include both. The core's polarisation is included for O, and left out for the metals. The nuclear g-factors are 5.586 for ¹H, −0.758 for ¹⁷O, 1.231 for ¹¹⁵In, 1.344 for ⁶⁹Ga and 0.350 for ⁶⁷Zn, from PySCF's table. An atom's spin is that within its own sphere, so the atoms' spins add up to less than one, and H's small sphere holds only about 37% of a neutral H atom's. The spread is the share of the atoms over which the spin lies, by the participation ratio of their spins' sizes. The pattern's standard deviation is that in field of all the ESR lines together, resolved splittings included, from the couplings of all the cell's In, Ga and H, taken as those isotopes, over all directions, at a g of 2 and in a much greater field. It isn't one line's width, and where one nucleus gives most of it, ESR may see separate lines. In, Ga and Zn count as bonded to O within 2.65, 2.35 and 2.5 Å, and to H within 2.45, 2.2 and 2.25, and H to O within 1.3.", "film's_making": "The film is modelled by 8 cubic, periodic and stoichiometric cells of 174 atoms, with no surface and no hydrogen of their own. A learned potential cooled each from a melt, at 10 K/ps from 1,900 to 700 K, at no pressure. r²SCAN relaxed the cells to zero pressure, though a cube keeps a shear stress of about 1 GPa, and aged them: it put a vacancy (neutral, and +2) or a proton at each O, or a hydride beside each metal atom, relaxed, undid that and relaxed again, and kept any form that was over 0.04 eV lower with no O–O or metal–metal bond. A wider search can still find lower ones. A sputtered or ALD film isn't made so, and its structure may differ.", "known_errors": "Such a form is almost never the stable one, and many sites have none. Of about 2,100, 99% lay over the mean of the two neighbouring charges in HSE06, and a neutral H atom by 1.7 to 3.2 eV. In eight small radicals in r²SCAN, each element's largest principal values were on average within 3% of those of PySCF with all electrons. In another, whose spin lies in a p orbital of O, r²SCAN's isotropic part there was 50% too large, and HSE06's 4%. At a Zn with spin in its d shell, the core's term that is left out can exceed the isotropic coupling. In six defects' cells in r²SCAN, four k-points moved the largest isotropic coupling by at most 3%, though in three the gap closed, so a larger cell, which wasn't tried, might not hold the electron so. LAK's and HSE06's values are at r²SCAN's structure, and would differ at their own. No second code has repeated a film.", "lab_check": "Against the largest principal values at ten nuclei, of interstitial Zn in ZnSe, H in CaF₂, muonium in MgO and the radicals ZnH, GaO and InO, HSE06's median miss was 5%, with eight within 30%, which passes our bars of 15% and three quarters. r²SCAN's was 5%, and LAK's 6%. But the only Ga and In among them, in GaO and InO, were 46 and 68% too small in HSE06, 30 and 44% in r²SCAN, and 10 and 12% in LAK. We found no measured coupling of a vacancy, or in a film.", "series": "Hyperfine couplings: oxygen vacancies in amorphous In–Ga–Zn oxide (In:Ga:Zn = 2:3:1)", "cell": {"name": "cell 2, site 132", "atoms_with_no_defect": "In24 Ga36 Zn12 O102", "side_Å": 12.98, "film's_density_g/cm³": 5.81}, "charge": "+1", "metals_about_the_vacant_site_in_the_perfect_film": "InGaZn", "atoms_within_4_Å_of_the_defect_or_described_below,_by_their_numbers_in_this_cell,_xyz_in_Å": "the vacant site: 0.00 0.00 0.00; Ga 56: 0.95 1.18 -0.78; O 101: 1.08 0.87 1.00; Zn 64: -0.49 0.16 1.94; In 16: -0.90 -1.53 -1.20; O 161: 1.86 -0.33 -1.60; O 159: -0.65 2.16 -1.14; O 153: -2.34 0.75 1.66; O 155: -0.91 -1.64 2.57; In 15: -2.20 2.29 0.31; O 129: 0.24 -3.25 -0.15; O 160: -2.55 -2.25 -0.12; Zn 71: 0.23 -2.96 1.78; O 98: 0.48 -2.32 -2.66; O 74: 2.22 2.40 -1.48; O 72: -3.47 0.91 -0.80; O 167: 0.09 1.44 3.41; Ga 59: 1.57 -0.85 -3.40; In 3: 1.72 2.56 2.36; O 169: 0.91 3.70 0.80; In 4: 3.78 -1.02 -1.10; In 13: -0.90 3.57 -2.83", "electrons": "one more than O²⁻, OH⁻, H⁻ and H₂ need", "spin's_spread": {"r²SCAN": 0.029, "LAK": 0.028, "HSE06": 0.023}, "atom_with_the_most_spin_in_its_sphere": {"r²SCAN": "In 16", "LAK": "In 16", "HSE06": "In 16"}, "nuclei,_which_are_any_H_and_the_atoms_with_the_most_spin_or_contact_density": [{"nucleus": "¹¹⁵In of atom 16", "neighbours": "O at 2.10, 2.16, 2.20 and 2.32 Å; nearest metal Ga at 3.02 Å", "from_the_defect_Å": 2.14, "in_the_perfect_film": "O at 2.07, 2.08, 2.10, 2.21 and 2.28 Å; nearest metal Ga at 3.01 Å", "moved_from_there_Å": 0.12, "spin_in_s,_p_and_d": {"r²SCAN": "0.172 0.099 0.001", "LAK": "0.185 0.106 -0.002", "HSE06": "0.201 0.099 0.004"}, "isotropic_coupling_MHz": {"r²SCAN": 5402, "LAK": 5589, "HSE06": 5731}, "principal_values_MHz": {"r²SCAN": [5304, 5305, 5598], "LAK": [5482, 5483, 5801], "HSE06": [5626, 5628, 5938]}}, {"nucleus": "¹⁷O of atom 160", "neighbours_(and_how_many_O_each_metal_has)": "Ga at 2.01 Å (5 O), Ga at 2.02 Å (5 O), In at 2.10 Å (4 O), In at 2.25 Å (5 O)", "from_the_defect_Å": 3.41, "in_the_perfect_film": "Ga at 2.00 Å (6 O), Ga at 2.04 Å (5 O), In at 2.07 Å (5 O), In at 2.24 Å (6 O)", "moved_from_there_Å": 0.16, "spin_in_s,_p_and_d": {"r²SCAN": "0.005 0.048 0.000", "LAK": "0.005 0.051 0.000", "HSE06": "0.006 0.048 0.000"}, "isotropic_coupling_MHz": {"r²SCAN": -47.7, "LAK": -49.2, "HSE06": -49.8}, "principal_values_MHz": {"r²SCAN": [-38.1, -38.2, -66.7], "LAK": [-39.8, -39.9, -68.0], "HSE06": [-40.0, -40.2, -69.2]}}, {"nucleus": "¹⁷O of atom 98", "neighbours_(and_how_many_O_each_metal_has)": "Ga at 1.80 Å (4 O), Ga at 1.98 Å (5 O), In at 2.16 Å (4 O)", "from_the_defect_Å": 3.56, "in_the_perfect_film": "Ga at 1.82 Å (4 O), Ga at 1.98 Å (5 O), In at 2.10 Å (5 O)", "moved_from_there_Å": 0.07, "spin_in_s,_p_and_d": {"r²SCAN": "0.004 0.046 0.000", "LAK": "0.003 0.046 0.000", "HSE06": "0.004 0.046 0.000"}, "isotropic_coupling_MHz": {"r²SCAN": -31.2, "LAK": -31.8, "HSE06": -32.7}, "principal_values_MHz": {"r²SCAN": [-21.8, -21.9, -50.0], "LAK": [-23.0, -23.1, -49.3], "HSE06": [-23.1, -23.2, -51.9]}}, {"nucleus": "¹¹⁵In of atom 4", "neighbours": "O at 2.06, 2.08, 2.10 and 2.16 Å; nearest metal Ga at 3.19 Å", "from_the_defect_Å": 4.06, "in_the_perfect_film": "O at 2.05, 2.05, 2.07 and 2.07 Å; nearest metal Ga at 3.17 Å", "moved_from_there_Å": 0.5, "spin_in_s,_p_and_d": {"r²SCAN": "0.008 0.003 0.000", "LAK": "0.007 0.003 0.000", "HSE06": "0.007 0.003 0.000"}, "isotropic_coupling_MHz": {"r²SCAN": 238, "LAK": 192, "HSE06": 198}, "principal_values_MHz": {"r²SCAN": [234, 234, 245], "LAK": [188, 188, 199], "HSE06": [194, 194, 206]}}, {"nucleus": "¹¹⁵In of atom 3", "neighbours": "O at 2.09, 2.13, 2.15, 2.24, 2.26 and 2.31 Å; nearest metal In at 3.25 Å", "from_the_defect_Å": 3.88, "in_the_perfect_film": "O at 2.06, 2.09, 2.17, 2.21, 2.22 and 2.31 Å; nearest metal Ga at 3.26 Å", "moved_from_there_Å": 0.25, "spin_in_s,_p_and_d": {"r²SCAN": "0.002 0.002 0.001", "LAK": "0.002 0.002 0.001", "HSE06": "0.002 0.001 0.001"}, "isotropic_coupling_MHz": {"r²SCAN": 58.1, "LAK": 49.4, "HSE06": 49.6}, "principal_values_MHz": {"r²SCAN": [55.9, 56.2, 62.2], "LAK": [47.1, 47.3, 53.7], "HSE06": [47.5, 47.7, 53.4]}}, {"nucleus": "¹¹⁵In of atom 13", "neighbours": "O at 2.14, 2.14, 2.14, 2.22, 2.24 and 2.32 Å; nearest metal Zn at 3.17 Å", "from_the_defect_Å": 4.65, "in_the_perfect_film": "O at 2.09, 2.12, 2.14, 2.18, 2.25 and 2.25 Å; nearest metal Ga at 2.85 Å", "moved_from_there_Å": 0.24, "spin_in_s,_p_and_d": {"r²SCAN": "0.002 0.001 0.000", "LAK": "0.002 0.001 0.000", "HSE06": "0.002 0.001 0.000"}, "isotropic_coupling_MHz": {"r²SCAN": 65.0, "LAK": 48.8, "HSE06": 52.7}, "principal_values_MHz": {"r²SCAN": [63.8, 63.9, 67.3], "LAK": [47.5, 47.6, 51.3], "HSE06": [51.5, 51.6, 55.0]}}], "ESR_pattern's_standard_deviation_mT": {"whole": {"r²SCAN": 555.2, "LAK": 574.1, "HSE06": 588.6}, "without_the_nucleus_that_adds_most": {"r²SCAN": 27.7, "LAK": 22.0, "HSE06": 22.9}}, "run_times": ["r²SCAN single point with spin, and hyperfine couplings, in VASP (173 atoms): 1,920 s on 16 vCPUs (Intel Xeon).", "LAK single point with spin, and hyperfine couplings, in VASP (173 atoms): 2,822 s on 16 vCPUs (AMD EPYC).", "HSE06 single point with spin, and hyperfine couplings, in VASP (173 atoms): 2,496 s on 32 vCPUs (Intel Xeon)."]}